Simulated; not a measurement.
{"formula": "TlAuVCl6", "space_group": "P1", "property": "band gap", "method": {"name": "HSE06, without phonons or spin–orbit coupling, but for the values that name the coupling", "program": "dft", "known_error": "In our tests on 44 magnetic insulators of 3d metals, HSE06 missed the measured gap, mostly an edge of absorption, by 0.7 eV on average, and was usually too wide."}, "notes": ["The least direct gap is taken within one spin.", "HSE06's band edges were sought on its k-mesh, at points where the ground state's bands lie at or near their edges, and where its own levels pointed to a narrower gap. So a place that symmetry doesn't fix is usually taken from those bands, and is only rough.", "HSE06 can hold up moments and open a false gap in a compound that is really a metal, as many with one d electron or a mixed valence are.", "That is with the moments along c, and is only an estimate, since a magnet's band edges may be other states in the two methods.", "Coordinates of k are in the reciprocal axes of the conventional cell.", "The remaining notes are on the crystal's structure and ground state.", "r²SCAN+U+rVV10 can choose the wrong magnetic order, or give one to a crystal that really has none.", "A U can give moments to a compound with one d electron that really has none, as it does the metal SrVO₃, and VO₂, whose ions really pair."], "caution": "The crystal's structure or ground state is in some doubt; see the notes after the results.", "structure": {"cell": {"a": 6.495, "b": 6.685, "c": 6.775, "alpha": 122.1, "beta": 99.35, "gamma": 97.19}, "sites": [["Tl", "1a", 0, 0, 0], ["Au", "1a", 0.0928, 0.277, 0.7688], ["V", "1a", 0.655, 0.5592, 0.2996], ["Cl", "1a", 0.306, 0.6216, 0.1235], ["Cl", "1a", 0.4883, 0.1929, 0.2044], ["Cl", "1a", 0.5533, 0.773, 0.6363], ["Cl", "1a", 0.7001, 0.4263, -0.0642], ["Cl", "1a", 0.8622, 0.9644, 0.4019], ["Cl", "1a", 0.9742, 0.5369, 0.4722]], "relaxed_in": "r²SCAN+U+rVV10 (U = 1 eV on V)", "starting_structure": "a calculated one from the Alexandria database"}, "values": {"band_gap_eV": 1.68, "gap_type": "indirect", "valence_top_at": "zone-boundary point k = (0.5, 0, −0.5)", "conduction_bottom_at": "near k = (0, 0.33, −0.33)", "least_direct_gap_eV": 1.81, "least_direct_gap_at": "zone-boundary point k = (0.5, 0, −0.5)", "band_gap_with_spin_orbit_eV": 1.59, "sizes_of_the_largest_moments_within_atomic_spheres_μB": {"V": 0.97}}, "ground_state": {"method": "r²SCAN+U+rVV10", "program": "dft", "energy_above_hull_meV_per_atom": 106, "band_gap_eV": 0.75, "band_gap_with_spin_orbit_eV": 0.66, "magnetic_order": "ferromagnetic", "kind_of_order_is_decided_in_this_method": false}, "notes_on_the_results": {"notes": ["Both edges belong to the majority spin.", "The gap with spin–orbit coupling is HSE06's, less the 0.09 eV that the coupling takes from the gap in r²SCAN+U+rVV10 on this structure.", "The remaining notes are on the crystal's structure and ground state.", "The crystal's relaxation moved far from the starting structure.", "The magnetic order is undecided, since the lowest states are too close to rank with confidence.", "The gap depends on the order: in r²SCAN+U+rVV10 and on the same k-points, another state, with opposed spins and no net moment, has a gap that is 0.16 eV wider."]}, "run_times": {"this_property": ["HSE06 single point with band energies (9 atoms, 36 k-points, bands at 8 k-points, spin-polarised): 65 s on 16 vCPUs (Intel Xeon)."]}}